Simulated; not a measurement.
{"formula": "ZrTi2SnC", "space_group": "P4/mmm", "property": "plasma frequency and Fermi velocity", "method": {"name": "r²SCAN", "program": "The DFT code and BoltzTraP2 26.3.1", "known_error": "In our tests on 28 metals, its plasma frequencies missed the measured ones by 13% in the median and were mostly too high, most of all in the magnets Fe and FeSn, at 1.7 and 2.6 times the measured."}, "notes": ["BoltzTraP2 interpolated the bands from 539 irreducible k-points. The sums over the Fermi surface are at 300 K, without spin–orbit coupling. The plasma frequency is Drude's, unscreened. All electrons are taken to have one mean free path λ, which isn't calculated. Correlations that make electrons heavier are left out.", "These are the figures of the magnetic order that is given, and can change much with that order."], "caution": "The crystal's structure or ground state is in some doubt; see the notes after the results.", "structure": {"cell": {"a": 4.223, "c": 4.64}, "sites": [["Zr", "1a", 0, 0, 0], ["Ti", "2e", 0, 0.5, 0.5], ["Sn", "1c", 0.5, 0.5, 0], ["C", "1b", 0, 0, 0.5]], "relaxed_in": "r²SCAN", "starting_structure": "a calculated one from the Alexandria database"}, "values": {"plasma_frequency_eV": 1.86, "rms_fermi_velocity_1e5_m_per_s": 2.58, "resistivity_times_mean_free_path_1e-16_ohm_m2": 39.1, "lowest_plasma_frequency_eV": 1.72, "highest_plasma_frequency_eV": 1.93, "resistivity_times_mean_free_path_along_best_axis_1e-16_ohm_m2": 34.9, "resistivity_times_mean_free_path_along_worst_axis_1e-16_ohm_m2": 51.6}, "ground_state": {"method": "r²SCAN", "program": "dft", "energy_above_hull_meV_per_atom": 97, "magnetic_order": "antiferromagnetic"}, "notes_on_the_results": {"notes": ["The plasma frequency is 1.93 eV in the ab plane and 1.72 along c, with a root mean square of 1.86. On their own k-mesh, these sums have 0.33 states per eV and atom at the Fermi level.", "The resistivity times λ is 34.9 × 10⁻¹⁶ Ω m² in the ab plane and 51.6 along c, with a harmonic mean of 39.1.", "The remaining notes are on the crystal's structure and ground state.", "Only some starts reach its moments, and DFT often gives such a metal moments that the real one lacks, so this one's may not be real."]}, "run_times": {"this_property": ["r²SCAN single point with band energies, 5 runs (10 atoms, 504 k-points, spin-polarised): from 18 s (bands at 91 k-points) to 45 s (bands at 320 k-points) on 16 vCPUs (AMD EPYC), summing to 2.3 min.", "BoltzTraP2, band interpolation and Boltzmann transport, 3 runs (10 atoms): from 5 s (16 bands, 91 irreducible k-points) to 5 s (14 bands, 539 irreducible k-points) on 4 vCPUs (AMD EPYC), summing to 15 s.", "Together these used 38 vCPU-minutes."]}}